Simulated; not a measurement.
{"formula": "Ca4Mg3Au", "space_group": "P4/mmm", "property": "Bader charges", "method": {"name": "r²SCAN, with Bader's analysis of the density", "program": "our DFT code", "known_error": "In our tests on over 100 crystals, our DFT code's and VASP's mean charges of an element differed by 0.01 e in the median, and by about 0.3 e at most, in perchlorates, where our DFT code's match a calculation with all the electrons."}, "notes": ["Sites are numbered by element in the order of the structure's list, and are given only where an element's atoms differ by 0.05 e or more.", "A Bader charge is not an oxidation state: in a salt it's usually smaller, and in an alloy it also counts how the atoms share the space.", "Our own script averages the atoms' charges, and gives any maximum of the density on a bond between two like atoms of a non-metal or metalloid to those atoms.", "Electrons between the atoms, as in an electride, count as an atom's unless the density has a maximum there.", "The values leave out spin–orbit coupling."], "values": {"mean_charges_e": {"Ca": 1.24, "Mg": -1.05, "Au": -1.8}, "charges_of_unlike_sites_e": {"Ca1": 1.18, "Ca2": 1.3, "Mg1": -1.16, "Mg2": -1.0}, "mean_basin_volumes_Å3": {"Ca": 17.1, "Mg": 41.6, "Au": 39.1}}, "structure": {"cell": {"a": 3.74, "c": 16.612}, "sites": [["Ca", "2g", 0, 0, 0.1316], ["Ca", "2g", 0, 0, 0.3979], ["Mg", "1c", 0.5, 0.5, 0], ["Mg", "2h", 0.5, 0.5, 0.2624], ["Au", "1d", 0.5, 0.5, 0.5]], "relaxed_in": "r²SCAN", "starting_structure": "a calculated one from the Alexandria database"}, "ground_state": {"method": "r²SCAN", "program": "our DFT code", "energy_above_hull_meV_per_atom": 67, "magnetic_order": "none"}, "run_times": {"this_property": ["Our DFT code, r²SCAN single point with Bader charges (8 atoms, 507 k-points): 17 s on 4 vCPUs (AMD EPYC)."]}}